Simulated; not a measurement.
{"defect": "a vacancy of O", "passivant": "F", "place": "2.5 Å into the amorphous InGa₃Zn₂O₈ from interface 1, amorphous InGa₃Zn₂O₈ under amorphous HfO₂", "stack": "amorphous HfO₂ on amorphous InGa₃Zn₂O₈", "series": ["the passivants of one O vacancy (at O227, a vacancy of O) in a stack of amorphous HfO₂ on amorphous InGa₃Zn₂O₈, by the passivant", "F at the O vacancy of amorphous InGa₃Zn₂O₈ in a stack of amorphous HfO₂ on amorphous InGa₃Zn₂O₈, by its depth at interface 1, amorphous InGa₃Zn₂O₈ under amorphous HfO₂", "F, at the vacancy that O227 leaves in a stack of amorphous HfO₂ on amorphous InGa₃Zn₂O₈, and in stacks made from the same glass, by the channel's share of In among In and Ga"], "model": "The clean cell has 260 atoms and is 11.0 × 11.0 Å in the plane. It repeats 14 Å of amorphous InGa₃Zn₂O₈ and 12 Å of amorphous HfO₂, with no vacuum. The periodic stack has 14 Å of amorphous InGa₃Zn₂O₈ and 12 Å of amorphous HfO₂, with two abrupt interfaces and no hydrogen. Both glasses were melted and quenched together, with walls to keep their cations from mixing, on the learned potential NEP89, and then annealed on the learned potential PET-MAD, while a restraint kept the layers from polarising along the normal. This one was chosen from 8 that r²SCAN relaxed, by their energies, gaps, built-in fields and odd coordinations. It was quenched as InGaZnO₄, and Ga then replaced half of the In, evenly in depth and on the sites with fewer neighbours. r²SCAN aged it by keeping whichever of 601 local disturbances lowered it, and relaxed its atoms and its period at a fixed area. The glass rearranged on that replacement, with atoms moving by up to 2.3 Å, so a site may have other neighbours than in the InGaZnO₄ stack. It is one model of many possible local structures.", "method": "Plane-wave PAW DFT in our DFT code, with waves that fade out about a cutoff of 510 eV and end at 561, the one k-point (¼, ¼, ¼) and 0.01 eV of Gaussian smearing. The meta-GGA r²SCAN and the screened hybrid HSE06 each relaxed all the atoms, at a fixed lattice. The learned potential PET-MAD, which knows no charge, relaxed 46 starts of the bare defect and 46 with the passivant, and proposed their forms. Rough neutral single points, and then the relaxed states' orbitals, suggested which charges could be stable with the Fermi level between about 0.0 and 3.1 eV on HSE06's scale below. No charge past ±4 was tried, nor past ±2 in a cell that differs from the clean one only by an O atom or an added H. r²SCAN relaxed the likeliest forms, and any that were built by rule, with the charge +2, +1 or 0 when bare and +3, +2, +1 or 0 with the passivant. In each charge that the bare defect or the passivated one held, it also relaxed any new form among the lowest two that another learned potential found from those forms and 32 or more distortions. For the bare and the passivated defect that search had two rounds, whose starts and forms are counted together, repeats included. The second had more and other distortions, and handed up to twice as many forms to r²SCAN. HSE06 relaxed the lowest of them, and further starts. Each charge's lowest state was then solved again with a free spin and a search for lower electronic states. A charge counts only if it stays at the defect, and its periodic images are removed by this study's own solution of Komsa and Pasquarello's model for layered dielectrics. The single points are only of the charges that HSE06 holds. So small a cell can't show a shallow level. A layer's band edges are calculated apart, in the same functional on a k-mesh, and lined up by the potential at its inner atoms. They are the bulk material's, and lack a thin layer's confinement, though a monolayer's are those of the lone sheet. A crystal's have r²SCAN's shift from spin–orbit coupling, which nothing else has, and a glass's lie in the tails of its bands. No energy has vibrations or temperature.", "known_errors": "Against 10 measured activation energies of H₂'s reaction with dangling bonds and of the H's loss, with zero-point terms, HSE06 was 0.35 eV off on average (16% of their size). That missed our marks, but beat predicting no change between like cases. The others' mean misses were: HISS 0.36 eV (17%), r²SCAN 0.39 eV (18%). At the Si and Ge of a channel, its barriers counted from H₂ in the gas were on average 0.33 eV too low (21%), and its energies to free an H atom 0.48 eV too high (18%). Some of the measured barriers count from H₂ dissolved in the oxide, which could move that first error by 0.1 eV (6%) either way. Those are all in Si, SiGe, SiC or SiO₂, and no other material's, passivant's or step's energy was checked. r²SCAN's anharmonic X–H stretches were on average 2.6% from 12 measured ones, some of them on free surfaces. That failed our check, as it did no better between like cases than predicting no change. Against 10 measured levels of dangling bonds at Si and SiC under SiO₂, HSE06 was 0.58 eV off on average (28% of the gap). That failed our check, as it did no better between like cases than predicting no change. On Si its +1/0 levels were on average 0.31 eV too low (28%), and its 0/−1 levels 0.13 eV too high (12%). On SiC those of a C adatom over a second-layer C, which may not be the measured centre, were 2.01 eV too high (62%). Against 46 measured levels of main-group defects in bulk crystals, placed in the middle of such stacks' channels, HSE06 gave a value for 43, and was 0.13 eV off on average (7% of the gap). That missed our marks, but beat predicting no change between like cases. Against 24 measured levels of transition metals placed likewise, HSE06 was 0.18 eV off on average (13% of the gap). That passed our check. Against 9 measured levels in insulators, which are less surely assigned, HSE06 gave a value for 7, and was 0.54 eV off on average (8% of the insulator's calculated gap), mostly too low. That missed our marks, but beat predicting no change between like cases. Against 36 measured valence offsets at insulators, HSE06 was 0.73 eV off on average (36% of their size), mostly too low. That missed our marks, but beat predicting no change between like cases. HSE06's isotropic hyperfine couplings were a median of 22% from 9 measured ones. That missed our marks, but beat predicting no change between like cases. A 4×4 k-mesh moved r²SCAN's formation energies of seven defects by up to 0.03 eV (about 1%) in a stack on Si that is 12 Å wide, and a Si vacancy's by 0.18 eV (about 5%) in one of 11 Å. The search for forms had one round unless the method says two, and it can miss a lower one, above all in a glass. After one round, a harder search put some charge over 0.1 eV lower in r²SCAN in 18 of 70 random defects, by 0.55 eV on average (19% of those formation energies) and up to 1.3. After two, a third round did so in 8 of 50 others, by 0.47 eV on average (23% of those formation energies) and up to 1.0. A state with fewer than two unpaired electrons had our DFT code's light search for lower electronic states, and its standard one lowered none of 180 such states. In 139 defects, VASP's r²SCAN levels on the same structures differed by 0.02 eV on average (0.8% of the first layer's HSE06 gap). In 73 cases drawn at random, a wider search from another seed found a passivated form over 0.1 eV lower in r²SCAN for 21, by up to 3.44 eV (74% of its binding energy). In 69 cases, VASP's r²SCAN binding energy on the same structures differed by 0.03 eV on average (0.5%).", "notes": ["The lone interstitial: In HSE06's charge −1 it brings the new bonds Ga30–O66, Zn42–F261 and Zn48–F261. Charge +1 is lower in part of the gap, with holes in a new bond between two of the stack's anions beside the F. At the valence edge only the ion is used, since such a glass can trap holes in that way by itself.", "In HSE06 the valence band of amorphous HfO₂ reaches into the gap of amorphous InGa₃Zn₂O₈, to 0.49 eV, so a level or a Fermi level under that lies in that band.", "Bare: In HSE06's charge +2 the stack has rebonded well beyond the defect, and an atom over 5 Å away has moved by over 1 Å. Its energy and levels include that rearrangement.", "Bare: No vacancy was annealed. An ionic glass can close up around an ionised one, so charge +2 may reach lower forms, which would raise its levels. In two bulk cells of amorphous IGZO, anneals gained 0.5 to 0.9 eV, though much of that may have been the glass's own ageing.", "Bare: A level within about 1 eV of an edge of amorphous InGa₃Zn₂O₈ may be that of a carrier which the glass traps by itself, beside the defect.", "Bare: At a level outside the gap of amorphous InGa₃Zn₂O₈, one of the two charges would in time give its carrier to those bands. It stays at the defect here, since this thin cell's gap is wider or its own atoms hold it.", "With the passivant: Other charges were tried only in r²SCAN, which gave none that HSE06 took up. This cell can't show a shallow level.", "Bare: In a separate study of the same states, a cell of twice the area moved HSE06's level +2/+1 by -0.38 eV (13% of the gap) and +1/0 by +0.37 eV (13% of the gap). So the levels aren't converged to better than that."], "conventions": "Edges, levels and orbitals count from each functional's own valence edge of amorphous InGa₃Zn₂O₈, where that layer comes nearest to the bare defect, though a lone interstitial inside that layer counts from the edge at its own place. A built-in field makes that edge vary with depth, which moves any energy that changes the charge. A binding energy is what it takes to remove the passivant, and a reaction energy is negative where passivation gives energy off. An energy at an edge or at mid-gap has the Fermi level there in amorphous InGa₃Zn₂O₈, and each defect in its lowest held charge. Atoms keep their numbers in the clean stack, added ones follow those, and z runs across the layers. Each near atom is at its periodic image nearest the defect, so a bond may cross the cell's edge. An IAO charge is an atom's charge in our DFT code's intrinsic atomic orbitals.", "band_edges_eV": {"HSE06": {"amorphous InGa₃Zn₂O₈": {"valence": 0.0, "conduction": 2.86}, "amorphous HfO₂": {"valence": 0.49, "conduction": 6.04}}, "HISS": {"amorphous InGa₃Zn₂O₈": {"valence": 0.0, "conduction": 3.81}, "amorphous HfO₂": {"valence": 0.52, "conduction": 6.88}}, "TASK": {"amorphous InGa₃Zn₂O₈": {"valence": 0.0, "conduction": 2.71}, "amorphous HfO₂": {"valence": 0.35, "conduction": 5.67}}, "r²SCAN": {"amorphous InGa₃Zn₂O₈": {"valence": 0.0, "conduction": 1.71}, "amorphous HfO₂": {"valence": 0.38, "conduction": 4.82}}}, "binding_energy_eV": {"against a free F atom": {"with both in charge +1": {"HSE06": 5.38, "HISS": 5.78, "r²SCAN": 5.61}, "at the valence edge": {"HSE06": 2.14, "HISS": 1.85, "r²SCAN": 3.34}, "at mid-gap": {"HSE06": 3.57, "HISS": 3.75, "r²SCAN": 4.19}, "at the conduction edge": {"HSE06": 4.84, "HISS": 4.86, "r²SCAN": 5.04}}, "against interstitial F, as found at one place 5.4 Å into the amorphous InGa₃Zn₂O₈": {"at the valence edge, with that as the fluoride ion": {"HSE06": 1.7, "r²SCAN": 1.61}, "at mid-gap, with that as the fluoride ion": {"HSE06": 1.7, "r²SCAN": 1.61}, "at the conduction edge, with that as the fluoride ion": {"HSE06": 1.54, "r²SCAN": 1.61}, "at mid-gap, with that in its lowest charge, which in HSE06 is +1": {"HSE06": 1.16, "r²SCAN": 1.61}}}, "reaction_energy_at_mid-gap_eV": {"exchanging atoms with F₂ molecules": {"HSE06": -2.79, "HISS": -3.1, "r²SCAN": -3.33}, "from HF, giving off 1/2 H₂": {"HSE06": 0.11, "HISS": -0.06, "r²SCAN": -0.52}}, "effect on the gap of amorphous InGa₃Zn₂O₈": {"bare, it has a deep level in the gap; with the passivant, it has the charge +1 across the gap, as a fixed charge or an ionised donor": ["HSE06", "HISS"], "bare, it has the charge +2 across the gap, as a fixed charge or an ionised donor; with the passivant, it has the charge +1 across the gap, as a fixed charge or an ionised donor": ["r²SCAN"]}, "lowest_held_charges_as_the_Fermi_level_rises_through_that_gap": {"bare": {"HSE06": ["+2", "0"], "HISS": ["+2", "0"], "TASK": ["+2", "0"], "r²SCAN": ["+2"]}, "passivated": {"HSE06": ["+1"], "HISS": ["+1"], "r²SCAN": ["+1"]}}, "charge_transition_levels_eV": {"bare": {"+2/0": {"HSE06": 2.78, "HISS": 3.41, "TASK": 2.03, "r²SCAN": 1.86}}, "passivated": "No deep level was found."}, "agreement_of_the_functionals": {"spread_of_the_binding_energy_at_mid-gap": "0.62 eV, or 17% of HSE06's binding energy", "all_give_the_reaction_with_the_elements_one_sign": true, "all_give_one_effect_on_the_gap": false}, "bare_at_mid-gap_in_HSE06": [{"charge": "+2", "net_spin_moment_mu_B": 0, "atoms": [{"atom": "Ga12", "bonds_angstrom": {"O196": 1.869, "O212": 1.903, "O112": 1.926, "O235": 2.014, "O90": 2.081}, "iao_charge": 1.08, "iao_charge_in_the_clean_stack": 1.07}, {"atom": "Ga21", "bonds_angstrom": {"O85": 1.773, "O213": 1.839, "O197": 1.856, "O251": 1.919}, "bond_angles_degrees": [83.6, 102.3, 103.8, 104.4, 115.6, 136.2], "iao_charge": 1.04, "iao_charge_in_the_clean_stack": 1.03}, {"atom": "In26", "bonds_angstrom": {"O191": 2.026, "O95": 2.083, "O105": 2.115, "O251": 2.128, "O211": 2.312}, "iao_charge": 1.22, "iao_charge_in_the_clean_stack": 1.19}, {"atom": "Ga8", "bonds_angstrom": {"O253": 1.826, "O112": 1.854, "O119": 1.868, "O211": 1.95}, "bond_angles_degrees": [94.3, 102.0, 106.1, 109.3, 117.8, 123.0], "iao_charge": 1.12, "iao_charge_in_the_clean_stack": 1.08}, {"atom": "O235", "bonds_angstrom": {"Ga4": 1.868, "Zn42": 1.922, "Ga12": 2.014}, "bond_angles_degrees": [107.2, 110.2, 128.5], "iao_charge": -0.91, "iao_charge_in_the_clean_stack": -0.94}, {"atom": "In23", "bonds_angstrom": {"O113": 2.097, "O259": 2.113, "O114": 2.142, "O90": 2.218, "O91": 2.236, "O212": 2.466}, "iao_charge": 1.17, "iao_charge_in_the_clean_stack": 1.18}, {"atom": "O196", "bonds_angstrom": {"Ga12": 1.869, "Zn51": 2.008, "In34": 2.124}, "bond_angles_degrees": [93.3, 115.4, 150.0], "iao_charge": -0.94, "iao_charge_in_the_clean_stack": -0.9}, {"atom": "Zn42", "bonds_angstrom": {"O235": 1.922, "O260": 1.997, "O101": 2.01, "O249": 2.208}, "bond_angles_degrees": [85.0, 87.0, 97.9, 101.2, 119.5, 142.2], "iao_charge": 1.52, "iao_charge_in_the_clean_stack": 1.52}], "distances_across_the_defect_angstrom": {"Ga21–In26": 3.41, "Ga12–In26": 4.52, "Ga12–Ga21": 5.05}, "new_bonds_angstrom": {"Ga12–O90": 2.08, "Ga12–O235": 2.01, "Zn42–O101": 2.01}, "broken_bonds_angstrom": {"Ga8–O235": 2.69, "In23–O196": 2.79, "Zn42–O112": 3.42, "Zn45–O101": 3.05, "Zn59–O121": 2.62}, "largest_move_of_a_host_atom_angstrom": {"within 5 Å": 1.43, "beyond": 1.1}, "included_correction_for_periodic_images_eV": 0.2}], "passivated_in_HSE06": [{"charge": "+1", "net_spin_moment_mu_B": 0, "atoms": [{"atom": "F261", "bonds_angstrom": {"Ga12": 1.858, "In26": 2.184}, "bond_angles_degrees": [127.1], "iao_charge": -0.48}], "new_bonds_angstrom": {"Ga12–F261": 1.86, "In26–F261": 2.18}, "largest_move_of_a_host_atom_angstrom": {"within 5 Å": 0.27, "beyond": 0.11}, "included_correction_for_periodic_images_eV": 0.07, "near_atoms_angstrom": {"F261": [0.0, 0.0, 0.0], "Ga12": [1.54, -0.86, -0.59], "In26": [-1.93, 0.1, -1.02], "Ga21": [-0.27, 2.49, 0.59], "O85": [-0.5, 1.56, 2.08], "O196": [0.73, -2.47, -0.77], "O112": [1.98, 0.32, -1.93], "O251": [-1.73, 2.22, -0.62], "O197": [0.75, 2.65, -0.97], "O191": [-3.01, 0.06, 0.73], "O211": [-0.82, 1.01, -2.85], "O212": [2.84, -1.28, 0.57], "Zn51": [-0.86, -3.03, 0.46], "O95": [-2.17, -1.9, -1.63], "O237": [2.46, 0.82, 2.27], "Ga20": [2.55, 2.1, -1.09], "Zn41": [-2.44, 1.46, 2.03]}}], "higher_forms_with_the_passivant": {"charge +1": {"r²SCAN": [{"eV_higher": 0.23, "net_spin_moment_mu_B": 0, "new_bonds_angstrom": {"Ga3–O78": 2.04, "Ga12–O235": 1.93, "Ga21–F261": 2.17, "In26–F261": 2.05, "Zn42–O101": 1.99, "Zn51–O95": 2.15}, "broken_bonds_angstrom": {"Ga3–O101": 2.94, "Ga8–O235": 3.17, "Zn42–O112": 3.81}}, {"eV_higher": 0.38, "net_spin_moment_mu_B": 0, "new_bonds_angstrom": {"Ga12–O235": 1.94, "In26–F261": 2.06, "Zn42–O101": 2.15}, "broken_bonds_angstrom": {"Ga8–O235": 3.03, "Zn42–O112": 3.67}}]}}, "charges_tried_and_not_held_with_the_passivant": {"r²SCAN": {"+3": "a hole lay in the stack's own filled states, wholly or in part", "+2": "a hole lay in the stack's own filled states, wholly or in part", "0": "an electron lay in the stack's own empty states, wholly or in part"}}, "run_times": ["r²SCAN relaxation in our DFT code, 53 runs (259 to 261 atoms): 158 to 1,969 s each on 16 vCPUs (AMD EPYC, Intel Xeon).", "search of the defect's forms with the learned potential PET-MAD, 6 runs (259 to 261 atoms): 232 to 550 s each on 16 vCPUs (AMD EPYC).", "r²SCAN single point with a search for lower states in our DFT code, 8 runs (259 to 261 atoms): 178 to 342 s each on 32 vCPUs (AMD EPYC, Intel Xeon).", "r²SCAN rough single points on the proposed forms in our DFT code, 12 runs (259 to 261 atoms): 50 to 523 s each on 16 vCPUs (AMD EPYC, Intel Xeon).", "relaxations with a learned potential, and not DFT, 14 runs (259 to 261 atoms): 7 to 17 s each on one shared H100.", "HSE06 relaxation in our DFT code, 5 runs (260 to 261 atoms): 405 to 2,720 s each on 32 vCPUs (AMD EPYC).", "HSE06 single point with a search for lower states in our DFT code (260 atoms): 1,134 s on 32 vCPUs (AMD EPYC).", "HSE06 relaxation in our DFT code, 4 runs (259 to 261 atoms): 25 to 31 s each on one H200.", "HSE06 relaxation in our DFT code, 3 runs (259 atoms): 30 to 50 s each on one H100.", "HSE06 single point with a search for lower states in our DFT code, 4 runs (259 to 261 atoms): 62 to 67 s each on one H200.", "HSE06 single point with a search for lower states in our DFT code, 3 runs (259 to 261 atoms): 62 to 78 s each on one H100.", "HISS single point with a search for lower states in our DFT code, 2 runs (259 atoms): 84 to 92 s each on one H100.", "HISS single point with a search for lower states in our DFT code (260 atoms): 1,857 s on 32 vCPUs (Intel Xeon).", "HISS single point with a search for lower states in our DFT code, 2 runs (259 to 260 atoms): 77 to 82 s each on one H200.", "TASK single point with a search for lower states in our DFT code, 4 runs (259 to 260 atoms): 219 to 634 s each on 32 vCPUs (AMD EPYC)."]}